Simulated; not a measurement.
{"formula": "Ni2PdPt8", "space_group": "C2/m", "property": "band gap", "method": {"name": "HSE06, without phonons or spin–orbit coupling", "program": "dft", "known_error": "In our tests HSE06 closed several narrow gaps, of up to 0.3 eV, and an optical one of 0.75 eV. A zero can also be false where the real crystal has a lower symmetry."}, "notes": ["The remaining notes are on the crystal's structure and ground state.", "r²SCAN can give a metal moments that are too large, or that the real one lacks, and can choose the wrong order."], "values": {"band_gap_eV": 0.0}, "structure": {"cell": {"a": 13.977, "b": 3.865, "c": 6.169, "beta": 105.97}, "sites": [["Ni", "4i", 0.2724, 0, 0.3618], ["Pd", "2a", 0, 0, 0], ["Pt", "4i", 0.0981, 0, 0.4608], ["Pt", "4i", 0.1831, 0, 0.9188], ["Pt", "4i", 0.3559, 0, 0.7967], ["Pt", "4i", 0.4518, 0, 0.2731]], "relaxed_in": "r²SCAN", "starting_structure": "a calculated one from the Alexandria database"}, "ground_state": {"method": "r²SCAN", "program": "dft", "energy_above_hull_meV_per_atom": 10, "band_gap_eV": 0.0, "band_gap_with_spin_orbit_eV": 0.0, "magnetic_order": "ferromagnetic"}, "notes_on_the_results": {"notes": ["Neither spin has a gap at the Fermi level in HSE06."]}, "run_times": {"this_property": ["HSE06 single point with band energies (11 atoms, 135 k-points, bands at 15 k-points, spin-polarised): 2.6 min on 16 vCPUs (AMD EPYC).", "HSE06 single point (11 atoms, 135 k-points, spin-polarised): 70 s on 16 vCPUs (AMD EPYC).", "Together these used 60 vCPU-minutes."]}}